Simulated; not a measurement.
{"formula": "Ca2Mg2PuN4", "space_group": "C2/m", "property": "effective masses", "method": {"name": "r²SCAN without spin–orbit coupling or phonons, as the bare bands' conductivity masses, averaged over each edge's carriers at 300 K", "program": "The DFT code and BoltzTraP2 26.3.1", "known_error": "We have no test on magnets or on f bands, whose masses depend strongly on the functional."}, "notes": ["A carrier's mass is the harmonic mean over directions.", "The distance to the next band is the least at one k-point, among the states within 0.1 eV of the edge.", "The moments are held in their order, which a real crystal may have lost at 300 K. Another order, even of nearly the same energy, can halve or double a heavy mass.", "In reality an actinide's 5f bands are much changed by spin–orbit coupling and by correlation, which are left out, so the figures for any edge that is made of them are only a rough guide.", "The remaining notes are on the crystal's structure and ground state.", "A partly filled 5f shell has several states in r²SCAN, and a calculation can end in one that is up to 0.1 eV per atom above the lowest, with another gap and another ranking of the magnetic orders.", "r²SCAN puts the filled 5f levels of plutonium too high and the empty ones too low, so the real gap may be much wider than r²SCAN's.", "The ground state's two gaps alone don't show whether spin–orbit coupling has inverted the bands.", "With spin–orbit coupling a gap in r²SCAN is usually too narrow, unless the bands are inverted, so it needn't be nearer the real one than the gap without.", "r²SCAN can choose the wrong magnetic order, or give one to a crystal that really has none."], "caution": "Some of these results are doubtful; see the notes after them.", "values": {"electron_mass_mₑ": 0.61, "electron_masses_by_direction_mₑ": {"at 20° from [101]": 0.36, "along [10−1]": 0.96, "along b": 0.96}, "electron_density_of_states_mass_mₑ": 0.62, "effective_density_of_conduction_states_at_300_K_per_cm3": 1.2e+19, "distance_to_the_next_conduction_band_of_its_spin_eV": 0.45, "hole_mass_mₑ": 2.0, "hole_masses_by_direction_mₑ": {"along b": 0.76, "at 19° from [101]": 10, "at 3° from [10−1]": 16}, "hole_density_of_states_mass_mₑ": 4.3, "effective_density_of_valence_states_at_300_K_per_cm3": 2.2e+20, "distance_to_the_next_valence_band_of_its_spin_eV": 0.01}, "structure": {"cell": {"a": 11.598, "b": 3.483, "c": 8.46, "beta": 127.02}, "sites": [["Ca", "4i", 0.1811, 0, 0.79], ["Mg", "4i", 0.3587, 0, 0.6275], ["Pu", "2a", 0, 0, 0], ["N", "4i", 0.2238, 0, 0.3156], ["N", "4i", 0.4251, 0, 0.1131]], "relaxed_in": "r²SCAN", "starting_structure": "a calculated one from the Alexandria database"}, "ground_state": {"method": "r²SCAN", "program": "dft", "energy_above_hull_meV_per_atom": 29, "magnetic_order": "antiferromagnetic"}, "notes_on_the_results": {"notes": ["Spin–orbit coupling, which is left out, takes much of r²SCAN's gap, so the real masses may be far from these, and even several times lighter.", "The gap of these bands, 0.58 eV, is well under HSE06's, 1.46, so their edges may be other states than the real ones, or have other shapes.", "The magnetic cell is twice as large as the crystal's primitive cell. That folds the bands, so the next band can be the same one, brought from another wavevector.", "The remaining notes are on the crystal's structure and ground state.", "The ground state's moments on plutonium are the spins alone, without the orbital moments that spin–orbit coupling brings. The real moments on plutonium, and their order, may be quite different, or they may vanish."]}, "run_times": {"this_property": ["r²SCAN single point with band energies, 5 runs (18 atoms, 378 k-points, spin-polarised): from 65 s (bands at 106 k-points) to 3.7 min (bands at 320 k-points) on 16 vCPUs, summing to 14 min.", "BoltzTraP2, band interpolation and Boltzmann transport (18 atoms, 8 bands, 633 irreducible k-points): 11 s on 4 vCPUs (AMD EPYC).", "Together these used 3.7 vCPU-hours."]}}